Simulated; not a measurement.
{"formula": "KCuCoBr5", "space_group": "C2/c", "property": "refractive index and optical absorption", "method": {"name": "r²SCAN+U+rVV10 by independent particles, moved to HSE06's gap, without excitons, local fields, phonons or spin–orbit coupling", "program": "dft", "known_error": "We have no test on magnets, and in our tests on 54 other crystals with direct gaps over 1.2 eV, it missed the refractive index measured below the gap by 3% on average."}, "notes": ["The onsets share the error of HSE06's gap. In our tests on 44 magnetic insulators of 3d metals, HSE06 missed the measured gap, mostly an edge of absorption, by 0.7 eV on average, and was usually too wide.", "The remaining notes are on the crystal's structure and ground state.", "r²SCAN binds monovalent Cu in halides too weakly against divalent Cu and the metal, by 0.3 to 0.5 eV for each Cu atom in our tests against measurement. So it makes the real CuCl, CuBr and CuI unstable, and halides with less Cu too stable.", "r²SCAN+U+rVV10 can choose the wrong magnetic order, or give one to a crystal that really has none."], "caution": "Some of these results are doubtful; see the notes after them.", "structure": {"cell": {"a": 9.255, "b": 11.631, "c": 8.98, "beta": 109.11}, "sites": [["K", "4e", 0, 0.3622, 0.25], ["Cu", "4a", 0, 0, 0], ["Co", "4e", 0, 0.6999, 0.25], ["Br", "4e", 0, 0.0767, 0.25], ["Br", "8f", 0.1274, 0.1809, 0.6093], ["Br", "8f", 0.176, 0.4131, 0.9518]], "relaxed_in": "r²SCAN+U+rVV10 (U = 2.3 eV on Co)", "starting_structure": "a calculated one from the Alexandria database"}, "values": {"refractive_index_at_long_wavelengths": 2.06, "electronic_permittivity": 4.29, "refractive_index_at_589_nm": 1.8, "refractive_index_at_589_nm_by_polarisation": {"at 6° from c": 1.48, "along b": 1.92, "nearly perpendicular to the bc plane": 2.0}, "birefringence_at_long_wavelengths": 0.462, "birefringence_at_589_nm": 0.528, "abbe_number": null, "onset_of_direct_absorption_at_1_per_μm_eV": 1.95, "onset_above_band_gap_eV": 0.01, "onset_of_direct_absorption_at_10_per_μm_eV": 1.96, "direct_absorption_at_589_nm_per_μm": 15, "efficiency_of_an_ideal_solar_cell_0.5_μm_thick_by_direct_absorption_percent": 23.9}, "ground_state": {"method": "r²SCAN+U+rVV10", "program": "dft", "energy_above_hull_meV_per_atom": 44, "magnetic_order": "antiferromagnetic"}, "notes_on_the_results": {"notes": ["Every transition is moved up by 1.16 eV, which makes the least direct gap 1.95 eV, as in HSE06. That is also its band gap, to within 0.02 eV.", "The transition across r²SCAN+U+rVV10's least direct gap is weak: its Kane energy 2|p|²/m is 0.11 eV, as a mean over polarisations. Several states lie at each end, and the Kane energy is summed over those at one end. No transition at that point up to 3.0 eV higher has a mean Kane energy of 1 eV. But absorption is strong just above that gap, so the transition across the least direct gap doesn't describe the edge.", "Some polarisation reaches 1 per μm at 1.95 eV, and at 2.18 eV all of them do, a spread of 0.23 eV. The first polarisation lies along c and the last perpendicular to the bc plane, 88° apart.", "Up to 9 eV, the mean ε₂, smoothed by 0.1 eV, has peaks of 3.5 at 2.0 eV, 2.1 at 2.8 eV and 1.6 at 4.5 eV.", "Light of 589 nm lies above the direct gap, so the index there is the real part of a complex one, which we haven't tested and which can change fast with the wavelength. The mean index doesn't rise from 656 nm to 486, where it is 2.64 and 2.03, so it has no Abbe number.", "The mean indices, the absorption, its onsets and the efficiency are from n and k averaged over the three principal polarisations, whose permittivities are the eigenvalues of the complex tensor. The electronic permittivity is the mean of those eigenvalues in the static limit, and so needn't be the mean index squared. At 589 nm the three polarisations have indices of 1.48, 1.92 and 2.00, and coefficients 4πk/λ of 39, 5.7 and 0.95 per μm. The onsets that are given for single polarisations are for linear ones, which needn't be these. Where the polarisations differ much, a real film or powder can be far from their mean, depending on its grains' size and orientation. Strong transitions at lower photon energies push at least one polarisation's ε₁ near or below zero there. Local fields and those transitions' lifetimes would move and weaken that resonance, so the values at this wavelength are only rough.", "Sunlight (AM1.5G) offers 15.9 mA/cm² above the band gap of 1.94 eV, of which a film 500 nm thick on a mirror, with no reflection at its front, absorbs 15.8. With only the radiative loss of a perfect absorber with that gap, a film's efficiency would be 23.9%. That is as uncertain as the absorption near the edge.", "The shift exceeds the gap that it corrects, so the strength of the absorption near the edge is uncertain. Where that absorption is strong, the index is uncertain too, even at long wavelengths. In a magnet one shift for all transitions is crude, and those within an ion's own shell, which colour many such crystals, are missing. Its magnetic order, with its orbitals, has less symmetry than the given structure, and so adds to any difference between polarisations. Domains, or warmth, would average that part out.", "The remaining notes are on the crystal's structure and ground state.", "In its magnetic order, a distortion shifts atoms by up to 0.09 Å, which is averaged out in the structure that is given.", "The crystal has moments on Cu, which has no U, and in our tests on such compounds the gap in r²SCAN+U+rVV10 was typically a third of HSE06's."]}, "run_times": {"this_property": ["HSE06 single point with band energies (32 atoms, 8 k-points, bands at 4 k-points, spin-polarised): 57 s on 32 vCPUs (AMD EPYC).", "r²SCAN+U+rVV10 single point with independent-particle optics (32 atoms, 60 k-points, 341 bands, k·p interpolation between the k-points, spin-polarised): 15 min on 16 vCPUs (Intel Xeon).", "r²SCAN+U+rVV10 single point with independent-particle optics (32 atoms, 60 k-points, 1 k-point for the optics, 70 empty bands, spin-polarised): 8.6 min on 16 vCPUs (Intel Xeon).", "Together these used 6.8 vCPU-hours."]}}